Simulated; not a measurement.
{"formula": "Ca5Ag4", "space_group": "P2_1/c", "property": "relaxed structure and formation energy", "method": {"name": "r²SCAN", "program": "dft", "known_error": "On alloys and other crystals with few anions or none in our tests, it missed measured formation enthalpies by 0.05 eV per atom and volumes by 1.5% on average. Its competing phases and elements may have used any of our builds. Put on one zero, their energies agreed within 0.13 meV per atom in nine of ten, but about one magnetic run in fifty ended in another state."}, "notes": ["A learned potential took the relaxation's first steps, and DFT finished it. No distortion of lower symmetry was looked for, except any that an order of spins or orbitals brings, so the crystal may be unstable against one.", "The hull is built from a list of measured and predicted phases of these elements, in the same method. Most of those were relaxed by a learned potential and then loosely by DFT, which in a few left the potential's cell as it was.", "In our tests the cohesive energies of 22 transition metals missed by 0.4 eV per atom on average, and a compound carries its elements' errors in proportion.", "The states at the Fermi level are averaged over about 0.1 eV.", "A label such as Ca1 counts that element's sites, in the structure's order.", "The formation energy is relative to fcc Ca and fcc Ag.", "Our list of phases has no other structure of this formula, so none was compared."], "structure": {"cell": {"a": 8.202, "b": 8.195, "c": 7.908, "beta": 108.66}, "sites": [["Ca", "2a", 0, 0, 0], ["Ca", "4e", 0.258, 0.1735, 0.7506], ["Ca", "4e", 0.3066, 0.6761, 0.9279], ["Ag", "4e", 0.01, 0.6246, 0.1246], ["Ag", "4e", 0.4203, 0.0311, 0.1339]], "relaxed_in": "r²SCAN", "before_relaxation": {"source": "a calculated one from the Open Quantum Materials Database", "space_group": "P2_1/c", "cell": {"a": 8.15, "b": 8.162, "c": 7.836, "beta": 109.22}, "sites": [["Ca", "2a", 0, 0, 0], ["Ca", "4e", 0.2564, 0.1726, 0.7521], ["Ca", "4e", 0.3096, 0.6752, 0.9337], ["Ag", "4e", 0.0125, 0.6285, 0.1276], ["Ag", "4e", 0.4218, 0.0335, 0.1408]]}}, "values": {"formation_energy_eV_per_atom": -0.273, "energy_above_hull_meV_per_atom": 12, "cohesive_energy_eV_per_atom": 2.71, "band_gap_eV": 0.0, "states_at_fermi_level_per_eV_per_atom": 0.57, "unenhanced_sommerfeld_coefficient_mJ_per_K2_per_mol_of_atoms": 1.34, "density_g_per_cm3": 4.17, "volume_Å3_per_atom": 27.98, "magnetic_order": "none", "dimensions_of_bonding": 3, "is_polar": false, "nearest_neighbours_Å": {"Ag–Ag": 2.81, "Ca–Ag": 3.01}, "neighbours": {"Ca1": "6 Ag (2 at 3.16, 2 at 3.22 and 2 at 3.28 Å) and 8 Ca at 3.59 to 3.82 Å", "Ca2": "6 Ag at 3.01 to 3.15 Å and 4 Ca at 3.59 to 3.94 Å", "Ca3": "7 Ag at 3.25 to 3.67 Å and 11 Ca at 3.80 to 4.39 Å", "Ag1": "1 Ag at 2.81 Å and 8 Ca at 3.10 to 3.51 Å", "Ag2": "1 Ag at 2.87 Å and 8 Ca at 3.01 to 3.67 Å"}, "lowest_mixture_of_other_formulas": [{"formula": "CaAg", "space_group": "Pnma", "share_of_atoms": 0.556, "formation_energy_eV_per_atom": -0.308, "structure_is_by_analogy": true}, {"formula": "Ca5Ag3", "space_group": "I4/mcm", "share_of_atoms": 0.444, "formation_energy_eV_per_atom": -0.257, "structure_is_from": "the Materials Project"}], "energy_above_that_mixture_meV_per_atom": 12}, "notes_on_the_results": {"notes": ["The CaAg in the mixture lies 2 meV per atom below a measured form, which is in space group Cmcm (COD 1509163).", "The relaxed crystal is itself among the listed phases, one built by analogy with a form of Ca₅Au₄.", "No lower state came from starting with parallel or opposed spins."]}, "run_times": {"relaxation_and_ground_state": ["The learned potential PET-MAD, first guess at the structure, which DFT may not use (18 atoms): 14 s on 4 vCPUs (AMD EPYC).", "r²SCAN single point (18 atoms, 3×3×3 k-mesh, spin-polarised): 53 s on 4 vCPUs (AMD EPYC).", "r²SCAN single point, 12 runs (18 atoms): from 7 s (72 k-points, light settings) to 38 s (72 k-points, spin-polarised, light settings) on 16 vCPUs, summing to 4.4 min.", "r²SCAN relaxation (18 atoms, 80 k-points, 4 steps): 17 s on 16 vCPUs (AMD EPYC).", "r²SCAN single point with band energies (18 atoms, 90 k-points, bands at 161 k-points): 47 s on 16 vCPUs (AMD EPYC).", "Together these used 92 vCPU-minutes."]}}